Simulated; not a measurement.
{"material": "LaPd", "structure_type": "space group Cmcm", "space_group": "Cmcm (63)", "method": "Plane-wave PAW DFT, on a perfect, fully ordered crystal. r²SCAN, PBEsol and RPBE each relaxed it at 0 K within its space group, and searched its primitive cell for a lower electronic or magnetic state. Each keeps its own lattice. The main method is r²SCAN, whose lattice and moments any further method takes, with no such search. Spin–orbit coupling is left out unless it's named. Each film or square line is a flawless single crystal at 295 K, with the bulk's bands, and with walls that are assumed to scatter every electron diffusely. Grain boundaries, liners, surface states and confinement are left out, so the narrowest widths only show that model's limit. It's solved in the relaxation-time approximation, in which each state takes the transport time of the nearest patch of the Fermi surface in the bulk's full Boltzmann solution for scattering by phonons. A mean is over 192 evenly spread orientations, as for long grains in series.", "lab_check": "This model passed its lab check on elemental metals' films. With diffuse faces the main method differed from 16 measured rises in resistivity of thin single-crystal films, of 6 elemental metals and nearly all from one laboratory, by 39% on average (12 too low), where our limit for passing is 50%, and gave about half of the one magnet's. It differed from 12 less certain values by a factor of 1.5 on average. An earlier study of this model missed a stricter limit on more films. Lines are unchecked. No compound has a firm check.", "conventional_cell_by_method": {"r²SCAN": {"a_A": 3.9721, "b_A": 11.115, "c_A": 4.6434}, "PBEsol": {"a_A": 3.9194, "b_A": 10.9363, "c_A": 4.5794}, "RPBE": {"a_A": 4.0255, "b_A": 11.2743, "c_A": 4.7256}}, "primitive_cell_in_r²SCAN": {"vectors_A": [[1.986, -5.5575, 0.0], [1.986, 5.5575, 0.0], [0.0, 0.0, 4.6434]], "fractional_sites": [["La", 0.8655, 0.1345, 0.25], ["La", 0.1345, 0.8655, 0.75], ["Pd", 0.5879, 0.4121, 0.25], ["Pd", 0.4121, 0.5879, 0.75]]}, "largest_difference_from_a_fuller_solution_on_the_Cartesian_axes_at_5_to_20_nm_percent": {"r²SCAN": 0.8, "PBEsol": 0.8, "RPBE": 1.1, "r²SCAN with spin–orbit coupling": 0.9}, "widths_nm": [2, 3, 4, 5, 7, 10, 15, 20, 30, 50], "mean_resistivity_uohm_cm": {"r²SCAN": {"bulk": 23.8, "film": [55.0, 45.2, 40.0, 36.7, 32.9, 30.0, 27.8, 26.7, 25.6, 24.9], "line": [90.0, 67.8, 56.5, 49.7, 42.0, 36.2, 31.7, 29.6, 27.5, 25.9]}, "PBEsol": {"bulk": 21.1, "film": [51.2, 41.8, 36.8, 33.7, 30.0, 27.2, 25.0, 23.9, 22.9, 22.1], "line": [85.6, 64.0, 53.1, 46.5, 38.9, 33.3, 28.9, 26.8, 24.8, 23.2]}, "RPBE": {"bulk": 21.1, "film": [53.8, 43.6, 38.2, 34.9, 30.9, 27.9, 25.5, 24.3, 23.2, 22.3], "line": [91.3, 67.9, 56.0, 48.9, 40.6, 34.5, 29.7, 27.4, 25.2, 23.5]}, "r²SCAN with spin–orbit coupling": {"bulk": 24.3, "film": [56.1, 46.0, 40.8, 37.5, 33.6, 30.7, 28.4, 27.3, 26.2, 25.4], "line": [91.4, 68.9, 57.5, 50.6, 42.8, 36.9, 32.4, 30.2, 28.1, 26.5]}}, "least_and_most_of_the_orientations_tried_in_r²SCAN_uohm_cm": {"film": {"5 nm": [22.6, 54.0], "10 nm": [20.0, 41.8], "20 nm": [18.6, 35.7]}, "line": {"5 nm": [32.2, 70.3], "10 nm": [24.4, 49.3], "20 nm": [20.7, 39.3]}}, "by_top_face_in_r²SCAN_uohm_cm": {"(001), with the current along [100]": {"film": {"5 nm": 33.8, "10 nm": 28.5, "20 nm": 25.8}, "line": {"5 nm": 42.3, "10 nm": 32.5, "20 nm": 27.7}}, "(001), with the current at right angles to [100]": {"film": {"5 nm": 54.0, "10 nm": 41.8, "20 nm": 35.7}, "line": {"5 nm": 69.1, "10 nm": 48.5, "20 nm": 38.8}}, "(100), with the current along [001]": {"film": {"5 nm": 22.6, "10 nm": 20.0, "20 nm": 18.6}, "line": {"5 nm": 32.2, "10 nm": 24.4, "20 nm": 20.7}}, "(100), with the current at right angles to [001]": {"film": {"5 nm": 42.1, "10 nm": 36.4, "20 nm": 33.4}, "line": {"5 nm": 69.2, "10 nm": 48.5, "20 nm": 38.8}}, "(010), with the current along [100]": {"film": {"5 nm": 31.4, "10 nm": 27.4, "20 nm": 25.3}, "line": {"5 nm": 42.2, "10 nm": 32.4, "20 nm": 27.7}}, "(010), with the current at right angles to [100]": {"film": {"5 nm": 25.9, "10 nm": 21.6, "20 nm": 19.3}, "line": {"5 nm": 32.2, "10 nm": 24.4, "20 nm": 20.7}}, "(110), with the current along [001]": {"film": {"5 nm": 23.7, "10 nm": 20.4, "20 nm": 18.8}, "line": {"5 nm": 32.5, "10 nm": 24.6, "20 nm": 20.8}}, "(110), with the current at right angles to [001]": {"film": {"5 nm": 44.2, "10 nm": 36.8, "20 nm": 33.1}, "line": {"5 nm": 67.7, "10 nm": 47.6, "20 nm": 38.0}}, "(101), with the current along [10-1]": {"film": {"5 nm": 34.0, "10 nm": 26.7, "20 nm": 23.0}, "line": {"5 nm": 41.9, "10 nm": 30.5, "20 nm": 24.9}}, "(101), with the current at right angles to [10-1]": {"film": {"5 nm": 50.7, "10 nm": 40.0, "20 nm": 34.9}, "line": {"5 nm": 70.3, "10 nm": 49.3, "20 nm": 39.3}}, "(011), with the current along [100]": {"film": {"5 nm": 33.7, "10 nm": 28.4, "20 nm": 25.7}, "line": {"5 nm": 42.6, "10 nm": 32.7, "20 nm": 27.8}}, "(011), with the current at right angles to [100]": {"film": {"5 nm": 47.1, "10 nm": 37.5, "20 nm": 32.8}, "line": {"5 nm": 59.5, "10 nm": 43.3, "20 nm": 35.5}}, "(111), with the current along [1-10]": {"film": {"5 nm": 48.2, "10 nm": 38.6, "20 nm": 33.8}, "line": {"5 nm": 68.0, "10 nm": 47.9, "20 nm": 38.2}}, "(111), with the current at right angles to [1-10]": {"film": {"5 nm": 32.9, "10 nm": 26.2, "20 nm": 22.9}, "line": {"5 nm": 42.6, "10 nm": 30.9, "20 nm": 25.1}}}, "mean_resistivity_of_a_10_nm_line": {"range_across_methods_as_percent_of_their_mean": 10.0, "over_copper's_in_the_same_functional": {"r²SCAN": 4.45, "PBEsol": 4.15, "RPBE": 3.97, "r²SCAN with spin–orbit coupling": 4.54}}, "mean_resistivity_of_a_5_nm_line": {"range_across_methods_as_percent_of_their_mean": 8.4, "over_copper's_in_the_same_functional": {"r²SCAN": 3.43, "PBEsol": 3.24, "RPBE": 3.17, "r²SCAN with spin–orbit coupling": 3.49}}, "run_times": ["r²SCAN relaxation of the crystal, with a search for lower electronic states, in the DFT code (4 atoms): 101 s on 32 vCPUs (AMD EPYC).", "PBEsol relaxation of the crystal, with a search for lower electronic states, in the DFT code (4 atoms): 119 s on 32 vCPUs (AMD EPYC 9755).", "RPBE relaxation of the crystal, with a search for lower electronic states, in the DFT code (4 atoms): 140 s on 32 vCPUs (Intel Xeon).", "r²SCAN phonons and phonon-limited resistivity, in the DFT code (4 atoms): 1,417 s on 32 vCPUs (AMD EPYC 9755).", "PBEsol phonons and phonon-limited resistivity, in the DFT code (4 atoms): 1,353 s on 32 vCPUs (AMD EPYC 9755).", "RPBE phonons and phonon-limited resistivity, in the DFT code (4 atoms): 131 s on one H100.", "r²SCAN with spin–orbit coupling phonons and phonon-limited resistivity, in the DFT code (4 atoms): 397 s on one H100."]}